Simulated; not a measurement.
{"formula": "Ga3O3(AsO4)", "space_group": "R3m", "property": "point defect", "of": {"defect": "O vacancy", "site": ["O", "9b", 0.2064, 0.7936, 0.7751]}, "method": {"name": "r²SCAN supercell at one k-point, searched from several starting structures in PBEsol, corrected for its size, and set against HSE06's band edges", "program": "VASP 6.6.1, with our DFT code for the band edges and the permittivity, and pydefect 0.10.1 for the correction", "known_error": "Seven anion vacancies' levels were 0.6 eV from measured ones on average; formation energies were 0.5 eV off for Schottky and Frenkel pairs, nearly all in halides, and a like calculation of neutral oxygen vacancies was 0.8 eV off."}, "notes": ["Charges from +2 to 0 were calculated, in a supercell of 66 atoms whose images lie 9.5 Å apart. There, at one mean-value k-point, away from Γ, VASP relaxed eleven defect structures with PBEsol, and then, with r²SCAN, the best at each charge that the defect held. A relaxation stops, often at its first step in the second functional, once it is predicted to gain under 4 meV more in the first or 8 meV in the second, and that gain is counted. One that runs out of steps may have up to 50 meV left. The size correction (after Kumagai and Oba) uses a static permittivity of 7.8 to 10.4 by axis. Of two sites it is on the one that is lowest at a charge of +2, by 0.56 eV in PBEsol. Its other charges were started only there, and on another site its levels may differ.", "The remaining notes are on the crystal's structure and ground state.", "The gap in r²SCAN is typically 20 to 30% too narrow, by our tests."], "caution": "Some of these results are doubtful; see the notes after them.", "values": {"stable_charges": null, "transition_levels": null, "formation_energy_with_fermi_level_at_valence_band_top_eV": null, "formation_energy_with_fermi_level_in_mid_gap_eV": null}, "structure": {"cell": {"a": 8.02, "c": 6.842}, "sites": [["Ga", "9b", 0.1281, 0.8719, 0], ["As", "3a", 0, 0, 0.5887], ["O", "3a", 0, 0, 0.8407], ["O", "9b", 0.2064, 0.7936, 0.7751], ["O", "9b", 0.2168, 0.7832, 0.2048]], "relaxed_in": "r²SCAN", "starting_structure": "a calculated one, made by putting other elements into a structure from the Materials Project or the Crystallography Open Database and relaxing it with the learned potential PET-OMat"}, "ground_state": {"method": "r²SCAN", "program": "our DFT code", "energy_above_hull_meV_per_atom": 16, "magnetic_order": "none"}, "notes_on_the_results": {"notes": ["The band edges are HSE06's, by our DFT code, 4.6 eV apart. Aligned by the mean electrostatic potential, HSE06's valence-band top lies 0.85 eV below r²SCAN's, and its conduction-band bottom 0.39 eV above r²SCAN's, whose gap is 3.40 eV with the supercell's settings. Unless it is said below, a deep level stays put while those edges move, so its depth changes by that edge's shift.", "The defect's levels aren't settled, since at a charge of +2 the whole cell rearranged. Started from the same rearrangement, the perfect supercell falls by 0.31 eV in PBEsol, so at the search's rough settings the crystal itself isn't stable.", "The study goes on without counting those runs of the defect, so none of the numbers below is settled. As the Fermi level rises through the gap, the defect's charge goes from +2 to 0. (+2/0) lies 2.32 eV above the valence-band top and 2.32 eV below the conduction-band bottom. It takes more than one electron at once (negative U), and there the charge +1 lies 0.87 eV higher.", "At a charge of +2, its 3 nearest Ga (at first 1.88 to 1.92 Å away) move by 0.4 to 0.7 Å outwards. At a charge of 0, one O atom nearby moves 2.9 Å, into the empty site (so that the vacancy is then on that atom's site), and then has 3 Ga at 1.86 to 1.94 Å.", "Formation energy, not settled: 0.71 eV with the Fermi level in mid-gap (−3.93 eV at the valence-band top and 0.71 eV at the conduction-band bottom), under the conditions of growth that favour the defect most, with a chemical potential, counted from the element at 0 K, of −1.52 eV for O, in equilibrium with solid Ga₂O₃ from the Materials Project, solid GaAsO₄ from the Materials Project and solid As₂O₃ from the Materials Project. Under the conditions that favour it least, it costs 0.42 eV more. Where the energy is below zero, the defect would form until it had moved the Fermi level. These energies put the crystal 16 meV per atom above its competing phases of other formulas, which is within the functional's error, so it is taken as level with them, which narrows the chemical potentials' range or fixes them.", "At a charge of +2 at least one starting structure didn't settle, or rearranged the whole cell, and is left out. It didn't settle on every site, so a lower one may have been missed. No run was made at a negative charge, since the search stops where PBEsol shows no level of the defect's own for more electrons, so such a state isn't ruled out.", "These further numbers aren't settled. Another state at a charge of +2 isn't counted, since the whole cell rearranged. If it is counted, then by r²SCAN's own states, at +2, +1 and 0, the uncounted state at a charge of +2 misses being stable by 0.13 eV. A rearranged cell's energy may include the 0.31 eV that the perfect supercell gains too.", "At a charge of 0 the vacancy has moved from the site that is named to a neighbouring one, which may be of another kind. Only the nearest neighbours are listed, so longer bonds may be left out."]}, "run_times": {"this_property": ["Our DFT code, r²SCAN single point (11 atoms, 100 k-points): 7 s on 4 vCPUs (AMD EPYC).", "Our DFT code, HSE06 single point with band energies (11 atoms, 54 k-points, bands at 1 k-point): 20 s on 16 vCPUs (AMD EPYC).", "Our DFT code, r²SCAN single point with band energies (11 atoms, 175 k-points, bands at 4 k-points): 9 s on 4 vCPUs (AMD EPYC).", "Our DFT code, r²SCAN DFPT Γ-point phonons, permittivity and Born charges with their ground state (11 atoms, 100 k-points, further k-points of its own for the field's response): 37 s on 4 vCPUs (Intel Xeon 6975P-C).", "pydefect, finite-size charge corrections, 13 runs: 2 to 4 s each on 4 vCPUs, summing to 33 s.", "Its runs, timed or not, include those on the perfect crystal, and any on an element, but not those behind its hull of competing phases."]}}